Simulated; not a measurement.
{"material": "amorphous Sn₆₁Ga₁₈In₁₂Zn₉ oxide", "family": "amorphous oxide semiconductors", "design": {"base": "Sn", "second": "Zn", "second_percent": 9, "third": "In", "third_percent": 12, "fourth": "Ga", "fourth_percent": 18}, "nominal_atomic_percent": {"Ga": 6.52, "In": 4.35, "O": 63.77, "Sn": 22.1, "Zn": 3.26}, "method": "The learned potential PET-MAD-S 1.6 cooled 6 melts of about 99 atoms (starting temperature 3400 to 3600 K) at 74 to 79 K/ps, with its pressure corrected to DFT's, to 45% of their starting temperature, and then to 300 K in a few ps. r²SCAN+rVV10 then relaxed each glass's atoms and volume at 0 K. Springs kept the hot anions from pairing. So fast a quench leaves more disorder than a real glass has, and the composition may really crystallise or unmix. VASP then calculated the cells in r²SCAN+rVV10 at one k-point, without spin. A cell counts as relaxed if no force is over 0.15 eV/Å. A learned potential proposes how the ions follow a strain or a field, and directions in which it slides are pinned. That can leave one cell's modulus a fifth too high. The moduli are Voigt's averages, an upper bound. Neighbours are counted within 1.32 times the cation's usual distance to its three nearest anions, and their means are over the cations. The mean bond length averages each kind of bond's median. The formation energy is from the elements' crystals and molecules, whose runs had their own cutoff and k-meshes, with no correction. The electrons' responses are plain r²SCAN's. ε∞ is from our DFT code, by perturbation theory on a 3×3×3 mesh, with the cells as VASP had relaxed them. The ions' part of κ is VASP's, with Born charges from a finite field at one k-point. The spectrum is VASP's, of independent electrons on a 3×3×3 mesh, with the empty bands raised by HSE06's shift. Tauc's line is fitted where α is 30,000 to 200,000 per cm, and no gap is given where it ends well below the cells' lowest transitions. The index is at 633 nm, from our DFT code's ε∞, with that spectrum's dispersion.", "check_against_measurements": {"summary": "Against measurements on dense films and bulk glasses of oxides and oxynitrides, this method's mean error, and its root-mean-square error in a change, were: density 1% low and 5% (45 cases); Young's modulus 18% low and 21% (29 cases); index 1% high and 3% (34 cases); dielectric constant κ 3% low and 37% (76 cases); Tauc gap 13% low and 23% (31 cases, and 1 with no value). Over amorphous materials of all sorts, they were 1% high and 2% for 50 bond lengths, and 1% high and 13% for 53 coordination numbers. No formation energy or thermal conductivity was compared. Those cases had ε∞ from VASP's finite field at one k-point, so the index and κ with our DFT code's ε∞ haven't been compared with measurements.", "properties": {"density": {"bar": "met", "least_change_taken_as_resolved": "12%"}, "Young's modulus": {"bar": "missed, with an error in a change of 21% (23% among films), against a bar of 11% and 64% for predicting no change", "least_change_taken_as_resolved": "26%"}, "refractive index": {"bar": "missed, with an error in a change of 4.1% among films, against a bar of 3.5% and 19% for predicting no change", "least_change_taken_as_resolved": "7%"}, "dielectric constant κ": {"bar": "missed, with an error in a change of 37% (45% among films), against a bar of 15% and 90% for predicting no change", "least_change_taken_as_resolved": "57%"}, "mean bond length": {"bar": "missed, with an error in a change of 2.7% among films, against a bar of 2% and 22% for predicting no change", "least_change_taken_as_resolved": "4%"}, "mean coordination number": {"bar": "missed, with an error in a change of 13% (15% among films), against a bar of 10% and 69% for predicting no change", "least_change_taken_as_resolved": "17%"}}}, "density_g_per_cm3": {"mean": 6.411, "standard_error": 0.043, "cells": 6}, "youngs_modulus_gpa": {"mean": 126.518, "standard_error": 3.053, "cells": 6}, "refractive_index": {"mean": 2.113, "standard_error": 0.008, "cells": 4}, "static_dielectric_constant": {"mean": 14.338, "standard_error": 0.72, "cells": 4}, "mean_coordination": {"mean": 5.537, "standard_error": 0.038, "cells": 6}, "mean_bond_length_angstrom": {"mean": 2.046, "standard_error": 0.001, "cells": 6}, "formation_energy_ev_per_atom": {"mean": -1.781, "standard_error": 0.003, "cells": 6}, "reuss_lower_bound_on_youngs_modulus_gpa": 119.907, "neighbours": {"Ga": {"O": {"number": 4.816, "median_distance_angstrom": 1.914}}, "In": {"O": {"number": 6.115, "median_distance_angstrom": 2.175}}, "O": {"Ga": {"number": 0.482, "median_distance_angstrom": 1.914}, "In": {"number": 0.418, "median_distance_angstrom": 2.175}, "Sn": {"number": 2.003, "median_distance_angstrom": 2.056}, "Zn": {"number": 0.245, "median_distance_angstrom": 2.005}}, "Sn": {"O": {"number": 5.765, "median_distance_angstrom": 2.056}}, "Zn": {"O": {"number": 4.65, "median_distance_angstrom": 2.005}}}, "notes_on_the_results": {"remarks": ["HSE06's highest filled and lowest empty levels at Γ, which may be a defect's, lie 2.36, 2.52, 2.14, 2.34 eV apart in the cells. It puts the six levels on each side of the gap 1.15 eV further apart, on average, than r²SCAN does.", "No Tauc gap is given, since the fitted line ends below the cells' lowest transitions.", "The cells' own indices are 2.130, 2.092, 2.111, 2.119, and those cells' mean density is 6.402 g/cm³."]}, "run_times": ["r²SCAN response to a field in our DFT code, 4 runs (97 to 102 atoms): 27 to 43 s each on one H100."]}